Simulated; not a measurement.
{"formula": "Hf2FeB2", "space_group": "Cmmm", "property": "relaxed structure and formation energy", "method": {"name": "r²SCAN", "program": "dft", "known_error": "On magnetic metals in our tests, it missed measured formation enthalpies by 0.08 eV per atom and volumes by 2% on average. Its competing phases and elements may have used any of our builds. Put on one zero, their energies agreed within 0.13 meV per atom in nine of ten, but about one magnetic run in fifty ended in another state."}, "notes": ["A learned potential took the relaxation's first steps, and DFT finished it. No distortion of lower symmetry was looked for, except any that an order of spins or orbitals brings, so the crystal may be unstable against one.", "The values with spin–orbit coupling rest on a further run, with no atom moved and the spins started along c. All the others leave it out.", "The hull is built from a list of measured and predicted phases of these elements, in the same method. Most of those were relaxed by a learned potential and then loosely by DFT, which in a few left the potential's cell as it was.", "In our tests the cohesive energies of 22 transition metals missed by 0.4 eV per atom on average, and a compound carries its elements' errors in proportion.", "The states at the Fermi level are averaged over about 0.1 eV.", "The formation energy is relative to hcp Hf, ferromagnetic bcc Fe and α-rhombohedral B.", "Our list of phases has no other structure of this formula, so none was compared.", "r²SCAN puts the magnetic metals Cr, Fe and Co too low in energy beside many of their compounds, so one that has been made can seem unstable, most of all where that element is among its competing phases. In our tests, the formation energies of CoSb, Co₂P, Zr₂Co, HfCo₂, FeGe, FeSi and Cr₃Si lay about 0.1 to 0.2 eV per atom above measured ones, but those of Pt's alloys with Cr or Fe (CrPt₃, FePt, FePt₃ and Fe₃Pt) lay about as far below.", "r²SCAN can give a metal moments that are too large, or that the real one lacks, and can choose the wrong order."], "values": {"formation_energy_eV_per_atom": -0.643, "energy_above_hull_meV_per_atom": 76, "cohesive_energy_eV_per_atom": 6.6, "band_gap_eV": 0.0, "states_at_fermi_level_per_eV_per_atom": 0.42, "unenhanced_sommerfeld_coefficient_mJ_per_K2_per_mol_of_atoms": 0.99, "density_g_per_cm3": 11.69, "volume_Å3_per_atom": 12.34, "magnetic_order": "antiferromagnetic", "kind_of_order_is_decided_in_this_method": true, "net_moment_μB_per_formula_unit": 0.0, "formation_energy_with_spin_orbit_eV_per_atom": -0.647, "band_gap_with_spin_orbit_eV": 0.0, "states_at_fermi_level_with_spin_orbit_per_eV_per_atom": 0.42, "dimensions_of_bonding": 3, "is_polar": false, "nearest_neighbours_Å": {"B–B": 1.84, "Fe–B": 2.42, "Hf–B": 2.48}, "neighbours": {"Hf": "6 B (4 at 2.48 and 2 at 2.50 Å), 4 Fe at 2.77 Å and 7 Hf (1 at 3.05, 4 at 3.16 and 2 at 3.37 Å)", "Fe": "2 B at 2.42 Å (180° apart) and 8 Hf at 2.77 Å", "B": "2 B at 1.84 Å (118° apart), 1 Fe at 2.42 Å and 6 Hf (4 at 2.48 and 2 at 2.50 Å)"}, "shortest_distances_of_other_pairs_Å": {"Fe–Fe": 3.16}, "lowest_mixture_of_other_formulas": [{"formula": "HfB2", "space_group": "P6/mmm", "share_of_atoms": 0.6, "formation_energy_eV_per_atom": -1.07, "structure_is_from": "the Materials Project"}, {"formula": "HfFe2", "space_group": "Fd-3m", "share_of_atoms": 0.3, "formation_energy_eV_per_atom": -0.256, "structure_is_from": "the Materials Project"}, {"formula": "Hf", "share_of_atoms": 0.1}], "energy_above_that_mixture_meV_per_atom": 76}, "structure": {"cell": {"a": 3.164, "b": 11.563, "c": 3.373}, "sites": [["Hf", "4i", 0, 0.1318, 0], ["Fe", "2c", 0.5, 0, 0.5], ["B", "4j", 0, 0.2908, 0.5]], "relaxed_in": "r²SCAN", "before_relaxation": {"source": "a calculated one from the Open Quantum Materials Database", "space_group": "Cmmm", "cell": {"a": 3.159, "b": 11.531, "c": 3.374}, "sites": [["Hf", "4i", 0, 0.1321, 0], ["Fe", "2c", 0.5, 0, 0.5], ["B", "4j", 0, 0.2912, 0.5]]}}, "run_times": {"relaxation_and_ground_state": ["The learned potential PET-OMat, first guess at the structure, which DFT may not use (5 atoms): 9 s on 4 vCPUs (AMD EPYC).", "r²SCAN single point, 14 runs: from 7 s (5 atoms, 540 k-points, light settings) to 32 s (5 atoms, 1,728 k-points, spin-polarised) on 4 vCPUs (AMD EPYC), summing to 3.9 min.", "r²SCAN single point, 8 runs (spin-polarised): from 9 s (10 atoms, 288 k-points, light settings) to 26 s (20 atoms, 144 k-points, light settings) on 16 vCPUs (AMD EPYC), summing to 2.1 min.", "r²SCAN relaxation, 4 runs (spin-polarised): from 15 s (10 atoms, 288 k-points, 5 steps) to 31 s (20 atoms, 144 k-points, 5 steps) on 16 vCPUs (AMD EPYC), summing to 78 s.", "r²SCAN single point with band energies (10 atoms, 864 k-points, bands at 290 k-points, spin-polarised): 26 s on 16 vCPUs (AMD EPYC).", "r²SCAN single point with density of states (10 atoms, 180 k-points, 1,440-point k-mesh for the density of states, spin-polarised): 17 s on 16 vCPUs (AMD EPYC).", "r²SCAN+SOC single point with density of states (10 atoms, 180 k-points, 1,440-point k-mesh for the density of states): 66 s on 16 vCPUs (AMD EPYC).", "Together these used 99 vCPU-minutes."]}}